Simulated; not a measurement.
{"formula": "InP", "crystal": "InP", "space_group": "F-43m", "property": "how much a point defect lowers the lattice thermal conductivity", "of": {"defect": "H on P's site", "site": "4c (0.25, 0.25, 0.25)", "charge": 0, "unpaired_electrons": 0, "guest's_distance_from_that_site_in_r²SCAN_Å": 1.36, "masses_amu": {"H": 1.0, "P": 31.0}, "1e20_per_cm3_as_percent_of_the_atoms": 0.26}, "series": ["Defects on P's site in InP, at a charge of 0, as scatterers of heat", "H on P's site in InP, at each charge, as a scatterer of heat", "H on P's site in different crystals, at a charge of 0, as a scatterer of heat"], "method": {"programs": "VASP 6.6.1 for the forces, phono3py 4.13 for three-phonon scattering and the Boltzmann equation, FourPhonon 1.3 for four-phonon scattering, and our own scripts for the sum over the three lowest branches, isotope scattering (by Tamura's formula), relaxations, force constants and T-matrix", "steps": ["The defect's spin and starting structure were taken from a separate search of ours in VASP, among several structures. By that search's energies in r²SCAN+rVV10, set against HSE06's band edges, this is its stable charge for Fermi levels from 0.58 to 1.42 eV above the valence-band top, in a gap of 1.42 eV.", "It was relaxed in r²SCAN in supercells of 64 and 216 sites, and from r²SCAN's structure in HSE06 and in PBEsol in 64, each at that method's own lattice constants. Since one k-point can distort a defect in the small supercell, r²SCAN relaxed it there with 4 symmetric ones, and the force that one alone then leaves was taken out of the other two methods' relaxations. Its distances and stretching constants are given for the large supercell in r²SCAN, and for the small one in the other two.", "In each of those, force constants were calculated for the guest and its first neighbours, and for any far-moved or spin-bearing atoms and their neighbours, by moves of ±0.02 Å, with symmetry used for equivalent atoms. In r²SCAN's small supercell that was done for the nearest 19 atoms, out to about the second neighbours, and every method takes the outer ones' part from there. HSE06 and PBEsol take the change from the small supercell to the large one from r²SCAN. Further out, to about 12 Å, the change in the force constants comes from the defect's strain and the pure crystal's third-order constants.", "Each phonon's rate of scattering is the T-matrix's, which holds to all orders for one defect in an endless crystal (after Mingo and others, 2010). It's averaged over the defect's orientations, multiplied by the concentration, and added to the phonon's other rates. A rate that is given for a frequency is a weighted mean over the phonons within about 12% of it, each scaled to it as the fourth power (or within about 20% and as the square, for the pure crystal's). So near a sharp resonance it can be far from the rate at that very frequency. Mass and bonds interfere, so their separate parts don't add up to the whole. A resonance here is a frequency at which one scattering channel's phase shift rises through an odd multiple of π/2, where that channel scatters as strongly as it can. It may be sharp or very broad, and is counted only if the shift goes on by at least 0.1π before it falls back. The shifts are found with the crystal's spectrum smoothed over about 0.2% of its highest frequency, so a resonance that needs a sharper feature of that spectrum, such as a flat band's edge, isn't counted. In 200 tests on coarser grids of frequencies and wavevectors, 96% gave the same result within 3%. In the others the lowest resonance moved by up to 60%, or was found on only one grid.", "The pure crystal was relaxed in each method, at 0 K and with no thermal expansion. HSE06's was relaxed in r²SCAN with the hybrid's change in the forces and stress added, as found in a supercell of 64 atoms.", "Its harmonic force constants come from moving each atom by ±0.02 Å, in r²SCAN in a supercell of 216 atoms. HSE06's and PBEsol's are those, plus the method's own difference from r²SCAN in 64 atoms. Each supercell has one k-point, away from Γ, and a cutoff of 420 eV. The host's In has its d shell in the PAW core. The dipoles' long-range part has VASP's Born charges in PBEsol, and the electronic permittivity in r²SCAN from our DFT code. It's multiplied by 1.01 in HSE06 and 0.87 in PBEsol, as fitted to their distant force constants.", "Its third- and fourth-order constants were fitted to the forces in small, randomly shaken supercells, in r²SCAN and in PBEsol. HSE06 has no fit of its own. It takes r²SCAN's, with the third order multiplied by 1.04, the ratio of the two methods' cubic forces in one shaken supercell.", "The conductivity is the lattice's alone, with three-phonon, four-phonon and natural isotope scattering, and is a mean over directions unless one is named. Relaxation times were summed over a mesh of 29,791 wavevectors, except in the three lowest branches, which our own script summed over 6,000 distinct ones that crowd towards Γ. There the three- and four-phonon rates are interpolated, with the three-phonon ones near Γ calculated on meshes two and four times as fine. For longer waves than were calculated, both are taken to fall as the square of the frequency. What the full solution of the Boltzmann equation adds to the relaxation times' result was taken from a mesh of 9,261 wavevectors, and the tunnelling between branches was added."], "known_error": "This method missed our pass mark against measurements at 300 K. For 11 impurities that give few free carriers, r²SCAN's added thermal resistivity is typically off by a factor of 1.6, either way, where the mark was 1.5. The worst three are off by 2.5 to 3, and the conductivity itself typically by 22%. Of 21 pairs of their samples that differ clearly, 15 are in the right order. A twelfth impurity gave no result. The change in the force constants is cut off beyond the nearest atoms, in every method alike. Against r²SCAN's own forces for a frozen sound wave, on ten dopants, that put the bonds' part of the scattering off by about 10% in the middle of the acoustic band, and by a typical factor of 1.5 (2.7 at worst) at the lowest frequencies tested, either way. Against published calculations of 12 defects, r²SCAN's added resistivity is within 40% for nine. For three shallow dopants it's about two to four times smaller than theirs, which we haven't explained."}, "results": {"r²SCAN": {"mean_conductivity_at_300_K_W_per_m_K": {"pure": 63.4, "1e17 per cm³": 62.7, "1e18 per cm³": 57.3, "1e19 per cm³": 38.6, "1e20 per cm³": 17.8, "1e21 per cm³": 6.99}, "defects_per_cm3_that_lower_it_by": {"a tenth": 1e+18, "half": 2e+19}, "with_1e20_defects_per_cm3": {"fall_at_300_K_percent": 72, "added_thermal_resistivity_at_300_K_m_K_per_kW": 40, "conductivity_at_300_K_with_part_of_the_scattering_W_per_m_K": {"the change of mass alone": 56.3, "the change of the bonds alone": 17.2}, "other_conductivities_W_per_m_K": {"at 200 K": {"pure": 114, "with_defects": 24.3}, "at 400 K": {"pure": 41.8, "with_defects": 14.3}, "at 600 K": {"pure": 23.1, "with_defects": 10.4}, "with boundaries that limit free paths to 20 nm, at 300 K": {"pure": 5.05, "with_defects": 3.24}, "with boundaries that limit free paths to 100 nm, at 300 K": {"pure": 14.2, "with_defects": 5.86}, "with boundaries that limit free paths to 1000 nm, at 300 K": {"pure": 36.9, "with_defects": 9.79}}, "below_which_half_of_the_heat_is_carried_by_relaxation_times_at_300_K": {"frequency_THz": {"pure": 1.5}, "free_path_nm": {"pure": 620}}, "mean_scattering_rates_of_phonons_at_300_K_per_ns": {"0.5 THz": {"by_the_defects": 0.16, "by_their_mass_alone": 0.0034, "by_their_bonds_alone": 0.16, "in_the_pure_crystal": 1.2}, "1 THz": {"by_the_defects": 4.7, "by_their_mass_alone": 0.064, "by_their_bonds_alone": 5.2, "in_the_pure_crystal": 5.0}, "1.5 THz": {"by_the_defects": 76, "by_their_mass_alone": 0.49, "by_their_bonds_alone": 82, "in_the_pure_crystal": 5.9}, "2 THz": {"by_the_defects": 59, "by_their_mass_alone": 2.6, "by_their_bonds_alone": 62, "in_the_pure_crystal": 20}}}, "lowest_resonance": {"frequency_THz": 1.5}, "the_guest's_neighbours": [{"to": "2 In", "distance_Å": 2.01, "stretching_constant_eV_per_Å2": 1.2}, {"to": "2 In", "distance_Å": 3.3, "stretching_constant_eV_per_Å2": 0.1}], "P's_neighbours_in_the_pure_crystal": [{"to": "4 In", "distance_Å": 2.58, "stretching_constant_eV_per_Å2": 5.6}], "principal_stiffnesses_against_moving_that_atom_alone_eV_per_Å2": {"H": [1.2, 1.6, 3.9], "P in the pure crystal": [10.5, 10.5, 10.5]}}, "HSE06": {"mean_conductivity_at_300_K_W_per_m_K": {"pure": 70.2, "1e17 per cm³": 69.2, "1e18 per cm³": 62.6, "1e19 per cm³": 41.0, "1e20 per cm³": 18.6, "1e21 per cm³": 7.23}, "defects_per_cm3_that_lower_it_by": {"a tenth": 9.1e+17, "half": 1.7e+19}, "with_1e20_defects_per_cm3": {"fall_at_300_K_percent": 74, "added_thermal_resistivity_at_300_K_m_K_per_kW": 40, "conductivity_at_300_K_with_part_of_the_scattering_W_per_m_K": {"the change of mass alone": 62.5, "the change of the bonds alone": 18.0}, "other_conductivities_W_per_m_K": {"at 200 K": {"pure": 124, "with_defects": 25.3}, "at 400 K": {"pure": 46.4, "with_defects": 15.0}, "at 600 K": {"pure": 26.5, "with_defects": 11.0}, "with boundaries that limit free paths to 20 nm, at 300 K": {"pure": 5.17, "with_defects": 3.28}, "with boundaries that limit free paths to 100 nm, at 300 K": {"pure": 14.8, "with_defects": 5.93}, "with boundaries that limit free paths to 1000 nm, at 300 K": {"pure": 39.8, "with_defects": 9.95}}, "below_which_half_of_the_heat_is_carried_by_relaxation_times_at_300_K": {"frequency_THz": {"pure": 1.6}, "free_path_nm": {"pure": 690}}, "mean_scattering_rates_of_phonons_at_300_K_per_ns": {"0.5 THz": {"by_the_defects": 0.15, "by_their_mass_alone": 0.003, "by_their_bonds_alone": 0.15, "in_the_pure_crystal": 1.1}, "1 THz": {"by_the_defects": 4.3, "by_their_mass_alone": 0.055, "by_their_bonds_alone": 4.8, "in_the_pure_crystal": 4.9}, "1.5 THz": {"by_the_defects": 85, "by_their_mass_alone": 0.38, "by_their_bonds_alone": 93, "in_the_pure_crystal": 4.6}, "2 THz": {"by_the_defects": 59, "by_their_mass_alone": 2.1, "by_their_bonds_alone": 62, "in_the_pure_crystal": 17}}}, "lowest_resonance": {"frequency_THz": 1.5}, "the_guest's_neighbours": [{"to": "2 In", "distance_Å": 2.02, "stretching_constant_eV_per_Å2": 0.7}, {"to": "2 In", "distance_Å": 3.31, "stretching_constant_eV_per_Å2": 0.1}], "P's_neighbours_in_the_pure_crystal": [{"to": "4 In", "distance_Å": 2.56, "stretching_constant_eV_per_Å2": 5.8}], "principal_stiffnesses_against_moving_that_atom_alone_eV_per_Å2": {"H": [1.3, 1.6, 3.5], "P in the pure crystal": [10.9, 10.9, 10.9]}}, "PBEsol": {"mean_conductivity_at_300_K_W_per_m_K": {"pure": 52.4, "1e17 per cm³": 51.9, "1e18 per cm³": 47.7, "1e19 per cm³": 33.0, "1e20 per cm³": 16.0, "1e21 per cm³": 6.59}, "defects_per_cm3_that_lower_it_by": {"a tenth": 1.1e+18, "half": 2.3e+19}, "with_1e20_defects_per_cm3": {"fall_at_300_K_percent": 70, "added_thermal_resistivity_at_300_K_m_K_per_kW": 44, "conductivity_at_300_K_with_part_of_the_scattering_W_per_m_K": {"the change of mass alone": 46.8, "the change of the bonds alone": 15.5}, "other_conductivities_W_per_m_K": {"at 200 K": {"pure": 97.6, "with_defects": 22.2}, "at 400 K": {"pure": 34.2, "with_defects": 12.8}, "at 600 K": {"pure": 18.5, "with_defects": 9.03}, "with boundaries that limit free paths to 20 nm, at 300 K": {"pure": 4.65, "with_defects": 3.01}, "with boundaries that limit free paths to 100 nm, at 300 K": {"pure": 12.4, "with_defects": 5.32}, "with boundaries that limit free paths to 1000 nm, at 300 K": {"pure": 30.6, "with_defects": 8.76}}, "below_which_half_of_the_heat_is_carried_by_relaxation_times_at_300_K": {"frequency_THz": {"pure": 1.4}, "free_path_nm": {"pure": 630}}, "mean_scattering_rates_of_phonons_at_300_K_per_ns": {"0.5 THz": {"by_the_defects": 0.2, "by_their_mass_alone": 0.0039, "by_their_bonds_alone": 0.2, "in_the_pure_crystal": 1.5}, "1 THz": {"by_the_defects": 7.4, "by_their_mass_alone": 0.078, "by_their_bonds_alone": 8.4, "in_the_pure_crystal": 4.5}, "1.5 THz": {"by_the_defects": 63, "by_their_mass_alone": 0.73, "by_their_bonds_alone": 64, "in_the_pure_crystal": 9.6}, "2 THz": {"by_the_defects": 68, "by_their_mass_alone": 3.3, "by_their_bonds_alone": 69, "in_the_pure_crystal": 27}}}, "lowest_resonance": {"frequency_THz": 1.4}, "the_guest's_neighbours": [{"to": "2 In", "distance_Å": 2.02, "stretching_constant_eV_per_Å2": 1.1}, {"to": "2 In", "distance_Å": 3.26, "stretching_constant_eV_per_Å2": 0.1}], "P's_neighbours_in_the_pure_crystal": [{"to": "4 In", "distance_Å": 2.57, "stretching_constant_eV_per_Å2": 5.6}], "principal_stiffnesses_against_moving_that_atom_alone_eV_per_Å2": {"H": [1.1, 1.4, 3.9], "P in the pure crystal": [10.2, 10.2, 10.2]}}}, "agreement": "At 300 K, 1e20 of these defects per cm³ lower the mean conductivity by 72% in r²SCAN, 74% in HSE06 and 70% in PBEsol. So the methods agree closely on the added resistivity, whose largest value is 1.10 times the smallest. Beside that of the P that it replaces, the guest's mean stiffness is 79% lower in r²SCAN, 81% lower in HSE06 and 79% lower in PBEsol. In every method the change of the bonds alone scatters more than that of mass. The lowest resonance is at 1.5 THz in r²SCAN, 1.5 THz in HSE06 and 1.4 THz in PBEsol.", "structure": {"host": {"cell_in_Å": {"r²SCAN": {"a": 5.947}, "HSE06": {"a": 5.922}, "PBEsol": {"a": 5.932}}, "sites_in_r²SCAN": [["In", "4a", 0.0, 0.0, 0.0], ["P", "4c", 0.25, 0.25, 0.25]], "starting_structure": "a measured one from the Crystallography Open Database"}, "the_guest's_place_in_r²SCAN_as_fractions_of_the_cell": [0.25, 0.022, 0.25], "nearby_atoms_in_r²SCAN_in_Å_from_the_guest_with_x_along_a_and_y_in_the_plane_of_a_and_b": [["H", 0.0, 0.0, 0.0], ["In", -1.4, -0.35, -1.4], ["In", 1.4, -0.35, 1.4], ["In", 1.09, 2.91, -1.09], ["In", -1.09, 2.91, 1.09], ["P", -3.01, -1.69, 0.04], ["P", -0.04, -1.69, 3.01], ["P", 3.01, -1.69, -0.04], ["P", 0.04, -1.69, -3.01], ["In", -1.51, -3.18, 1.51], ["In", 1.51, -3.18, -1.51], ["P", 2.75, 1.46, -2.75], ["P", -2.75, 1.46, 2.75], ["P", -2.84, 1.31, -2.84], ["P", 2.84, 1.31, 2.84]]}, "notes": {"on all the methods": ["These values are for this defect alone, spread at random, with no clusters or precipitates. The higher concentrations may be far more than the crystal can dissolve.", "In r²SCAN the guest has moved 1.4 Å off the site of the P that it replaces, so it isn't a plain substitution, and is more like an interstitial beside a vacancy.", "Spin–orbit coupling is left out.", "In r²SCAN, the added resistivity at 1e20 per cm³ changes by 2.4% without the finest mesh of wavevectors, by relaxation times, and by 0.8% if the second neighbours' own force constants come from the strain alone.", "The pure crystal's own force constants and scattering rates were calculated once beforehand, in 161 core-hours, which the runs below leave out."], "on r²SCAN": ["Left free, it lost some of the symmetry of r²SCAN's structure in the small supercell, but gained under 1 meV by that. The single k-point lacks that symmetry too and is the likely cause, so it was relaxed again with the symmetry held, and that is the structure used."], "on HSE06": ["Left free, it lost some of the symmetry of r²SCAN's structure in the small supercell, but gained under 1 meV by that. The single k-point lacks that symmetry too and is the likely cause, so it was relaxed again with the symmetry held, and that is the structure used."], "on PBEsol": ["Left free, it lost some of the symmetry of r²SCAN's structure in the small supercell, but gained under 1 meV by that. The single k-point lacks that symmetry too and is the likely cause, so it was relaxed again with the symmetry held, and that is the structure used."]}, "run_times": ["r²SCAN relaxation in VASP, 3 runs (64 to 216 atoms): 708 to 1,512 s each on 32 vCPUs (AMD EPYC, Intel Xeon).", "r²SCAN relaxation in VASP (64 atoms): 74 s on 16 vCPUs (AMD EPYC).", "r²SCAN force constants in VASP (64 atoms): 1,172 s on 16 vCPUs (AMD EPYC).", "the change in the force constants, and the supercell's stability, 4 runs: 2 s each on 4 vCPUs (AMD EPYC).", "r²SCAN force constants in VASP, 5 runs (216 atoms): 935 to 1,401 s each on 32 vCPUs (AMD EPYC, Intel Xeon).", "the T-matrix, and the Boltzmann equation in phono3py, 3 runs: 315 to 370 s each on 16 vCPUs (AMD EPYC, Intel Xeon).", "the scattering's phase shifts, for any resonances, 3 runs: 75 to 103 s each on 16 vCPUs (Intel Xeon).", "HSE06 relaxation in VASP, 2 runs (64 atoms): 440 to 660 s each on 16 vCPUs (AMD EPYC).", "HSE06 force constants in VASP, 2 runs (64 atoms): 1,603 to 1,635 s each on 16 vCPUs (AMD EPYC, Intel Xeon).", "PBEsol relaxation in VASP, 2 runs (64 atoms): 56 to 80 s each on 16 vCPUs (AMD EPYC, Intel Xeon).", "PBEsol force constants in VASP (64 atoms): 415 s on 16 vCPUs (AMD EPYC)."]}